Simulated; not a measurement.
{"formula": "Mn3PtS8", "space_group": "R-3m", "property": "orbital make-up of the electronic states", "method": {"name": "r²SCAN+rVV10, with Löwdin's projections of the states", "program": "our DFT code", "known_error": "In our tests on 61 crystals, our DFT code and VASP agreed within 0.05 eV on a centre and 1 point on a share nine times in ten, but another choice of orbitals often changes a share by 10 to 60% of itself, and typically moves a centre by 0.1 eV, or by 0.3 for an early metal's d and 0.7 for a metal's p."}, "notes": ["Our DFT code projects the states on free atoms' orbitals, made orthogonal by Löwdin's method, and our own script averages over energy, so counts and shares are approximate.", "A shell's centre is the mean energy of the middle 80% of its filled states, over all its element's atoms, and its marks are the means around their 10% and 90% points. Its count includes its share of the bonds, so a formally empty shell has one too.", "Energies are from the valence-band top, and states are counted down to −12 eV, or −17 for S 3p. A shell may have gaps between its marks, so its centre is a mean and needn't be a level. Weight in a distant band can pull a mark far out, and the centre too.", "The shares of the highest filled and the lowest empty state are means over any states that are degenerate with them. Those within 0.3 eV can differ, since a flatter band nearby can outweigh that state.", "The rest of the states lies in shells that aren't named, such as most elements' outer s, or in no orbital, as between the atoms. Most metals' empty p shells aren't projected on, so their neighbours' counts and shares take in part of that weight.", "These states are calculated without spin–orbit coupling, which would split Pt 5d.", "The remaining notes are on the crystal's structure and ground state.", "A non-collinear magnetic order, of which none was calculated, may be lower.", "Without a U, the gap in r²SCAN+rVV10 of a compound with moments on an open d shell can be several times too narrow.", "r²SCAN+rVV10 can choose the wrong magnetic order, or give one to a crystal that really has none."], "caution": "The crystal's structure or ground state is in some doubt; see the notes after the results.", "values": {"filled_shells": {"Mn 3d": {"electrons_per_atom": 5.2, "centre_eV": -3.41, "lower_mark_eV": -5.0, "upper_mark_eV": -1.8}, "Pt 5d": {"electrons_per_atom": 8.1, "centre_eV": -4.24, "lower_mark_eV": -5.9, "upper_mark_eV": -1.4}, "S 3p": {"electrons_per_atom": 4.5, "centre_eV": -3.1, "lower_mark_eV": -5.7, "upper_mark_eV": -0.8}}, "shares_within_0.3_eV_of_the_valence_band_top_percent": {"S 3p": 92, "Mn 3d": 4, "Pt 5d": 3, "the rest": 2}, "shares_within_0.3_eV_of_the_conduction_band_bottom_percent": {"Mn 3d": 50, "S 3p": 41, "Pt 5d": 3, "the rest": 6}, "shares_of_the_highest_filled_state_percent": {"S 3p": 99, "the rest": 1}, "shares_of_the_lowest_empty_state_percent": {"S 3p": 48, "Mn 3d": 42, "Pt 5d": 4, "the rest": 6}}, "structure": {"cell": {"a": 6.764, "c": 17.201}, "sites": [["Mn", "9d", 0.5, 0, 0.5], ["Pt", "3b", 0, 0, 0.5], ["S", "6c", 0, 0, 0.2426], ["S", "18h", 0.1641, 0.8359, 0.0902]], "relaxed_in": "r²SCAN+rVV10", "starting_structure": "a calculated one from the Alexandria database"}, "ground_state": {"method": "r²SCAN+rVV10", "program": "our DFT code", "energy_above_hull_meV_per_atom": 23, "magnetic_order": "antiferromagnetic"}, "notes_on_the_results": {"notes": ["The remaining notes are on the crystal's structure and ground state.", "The crystal's relaxation began in space group C2/m with 12 atoms in the primitive cell, and ended within 0.03 Å of the higher symmetry of space group R-3m.", "In its magnetic order, a distortion strains the crystal by up to 0.2% and shifts atoms by up to 0.01 Å, which is averaged out in the structure that is given."]}, "run_times": {"this_property": ["Our DFT code, r²SCAN+rVV10 single point with density of states (24 atoms, 75 k-points, 500-point k-mesh for the density of states, spin-polarised): 14 min on 16 vCPUs (AMD EPYC)."]}}